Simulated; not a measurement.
{"material": "GaN/Al₀.₃₁₂₅Ga₀.₆₈₇₅N on GaN(0001)", "family": "junctions of wurtzite nitrides and oxides", "design": {"substrate": "GaN", "face": "0001", "first": "GaN", "second": "Al0.3125Ga0.6875N"}, "junction": "GaN/Al₀.₃₁₂₅Ga₀.₆₈₇₅N on GaN(0001)", "substrate": "GaN", "face": "0001", "method": "VASP. Each layer is strained to the substrate's lattice and relaxed in r²SCAN+rVV10. Its band edges are HSE06's, plus the shift that spin–orbit coupling gives the valence edge in r²SCAN. A superlattice of the two, relaxed in r²SCAN, lines them up. An alloy's conduction edge is the centre of its lowest unfolded valley.", "check_against_measurements": {"summary": "Against ten measured wurtzite junctions, all with GaN or ZnO as one side, changes in the barrier for holes were worse than predicting none. That comes from ScAlN on GaN, which missed a second-hand value (Jin et al., 2020, as quoted by Lonergan et al., 2026) by 0.79 eV. Our DFT code gives the same barrier within 0.01, and the cause is unchecked. Scandium was left out of these rules after that was seen. The other nine missed by 0.07 on average, where their measured barriers average only 0.11 and none is over 0.25, so they miss the bar too. Of four barriers for electrons, two came out at about half the measured value, and one at over twice it. Larger barriers are unchecked, and the gaps weren't scored.", "properties": {"barrier for electrons": {"bar": "missed, with only four measured junctions against the six needed, which were 0.18 eV off on barriers that average 0.33", "least_change_taken_as_resolved": "0.35 eV"}, "barrier for holes": {"bar": "missed, with an error in a change of 0.25 eV, or 0.09 without one junction with scandium, where predicting no change has 0.17 and the bar is half of that", "least_change_taken_as_resolved": "0.35 eV"}}, "failed": {"barrier for holes, counting one junction with scandium, which was then left out of the family": "an error in a change of 0.25 eV, against a bar of 0.09 and 0.17 for predicting no change"}}, "limits": "The atoms are at rest and the interfaces abrupt. Each layer is taken as coherent and uniform, whether or not it could be grown so. This method's gaps are mostly too small, by up to about 0.3 eV in cubic III–V compounds, 0.5 in cubic II–VI ones and 0.9 in ZnO, so it can close a narrow gap that is really open. On this polar face the layers' polarisation gives them fields. The barriers are the steps at the interfaces, without those. An alloy's small cell can split its top valence bands without any strain, which lifts its valence edge. The small cell also mixes the valleys, so the conduction edge can lie 0.3 eV above the cell's lowest level, and is then uncertain by about 0.1. The line-up is the mean over two cuts of the alloy's cell, of which the first is shown.", "definition": "A barrier is the step in energy that a carrier meets in passing from the first layer into the second, as the mean of the superlattice's two interfaces. For electrons it is the second layer's conduction edge less the first's, and for holes the first layer's valence edge less the second's.", "barriers_eV": {"HSE06": {"electrons": 0.332, "holes": 0.24}, "HSE06 with spin–orbit coupling": {"electrons": 0.332, "holes": 0.241}}, "alignment_as_calculated": "of type I, with both carriers in the first layer, though its smaller barrier is near enough to zero for the method's error to change the type", "fields_along_0001_in_the_superlattices_layers_MV_per_cm": [-1.3, 1.2], "first_layer": {"material": "GaN", "cell": "four atoms", "unstrained_a_by_Vegards_law_A": 3.182, "mean_strain_in_plane_percent": 0.0, "strain_along_growth_axis_percent": -0.0, "mean_tensile_stress_in_plane_GPa": 0.0, "mean_bond_lengths_A": {"Ga–N": 1.947}, "band_gap_eV": {"HSE06": 3.224, "HSE06 with spin–orbit coupling": 3.223}, "HSE06_valleys_above_conduction_edge_eV": {"Γ": [-0.0], "U": [2.18, 2.18, 2.18], "K": [3.11], "M": [3.15, 3.15, 3.15]}, "r2SCAN_splitting_of_top_two_valence_bands_eV": 0.004, "structure_before_relaxing": {"cell_A": [[3.182, 0.0, 0.0], [-1.591, 2.756, 0.0], [0.0, 0.0, 5.181]], "symbols": ["Ga", "N", "Ga", "N"], "positions_A": [[0.0, 1.837, 1.295], [0.0, 1.837, 3.238], [1.591, 0.919, 3.886], [1.591, 0.919, 0.648]]}, "structure_after_relaxing": {"cell_A": [[3.182, 0.0, 0.0], [-1.591, 2.756, 0.0], [0.0, 0.0, 5.181]], "symbols": ["Ga", "N", "Ga", "N"], "positions_A": [[0.0, 1.837, 1.291], [0.0, 1.837, 3.243], [1.591, 0.919, 3.881], [1.591, 0.919, 0.652]]}}, "second_layer": {"material": "Al0.3125Ga0.6875N", "cell": "one special quasirandom structure of 32 atoms", "unstrained_a_by_Vegards_law_A": 3.157, "mean_strain_in_plane_percent": 0.79, "strain_along_growth_axis_percent": -0.25, "mean_tensile_stress_in_plane_GPa": 3.8, "mean_bond_lengths_A": {"Al–N": 1.904, "Ga–N": 1.953}, "band_gap_eV": {"HSE06": 3.796, "HSE06 with spin–orbit coupling": 3.795}, "HSE06_valleys_above_conduction_edge_eV": {"Γ": [0.0], "U": [1.82, 1.82, 1.81], "K": [2.54], "M": [2.58, 2.58, 2.59]}, "r2SCAN_splitting_of_top_two_valence_bands_by_strain_and_the_cells_low_symmetry_eV": 0.028, "structure_before_relaxing": {"cell_A": [[6.364, 0.0, 0.0], [-3.182, 5.511, 0.0], [0.0, 0.0, 10.182]], "symbols": ["Al", "N", "Ga", "N", "Al", "N", "Ga", "N", "Al", "N", "Ga", "N", "Ga", "N", "Ga", "N", "Ga", "N", "Al", "N", "Ga", "N", "Ga", "N", "Al", "N", "Ga", "N", "Ga", "N", "Ga", "N"], "positions_A": [[0.0, 1.837, 1.273], [0.0, 1.837, 3.182], [1.591, 0.919, 3.818], [1.591, 0.919, 0.636], [0.0, 1.837, 6.364], [0.0, 1.837, 8.273], [1.591, 0.919, 8.909], [1.591, 0.919, 5.727], [-1.591, 4.593, 1.273], [-1.591, 4.593, 3.182], [0.0, 3.674, 3.818], [0.0, 3.674, 0.636], [-1.591, 4.593, 6.364], [-1.591, 4.593, 8.273], [0.0, 3.674, 8.909], [0.0, 3.674, 5.727], [3.182, 1.837, 1.273], [3.182, 1.837, 3.182], [4.773, 0.919, 3.818], [4.773, 0.919, 0.636], [3.182, 1.837, 6.364], [3.182, 1.837, 8.273], [4.773, 0.919, 8.909], [4.773, 0.919, 5.727], [1.591, 4.593, 1.273], [1.591, 4.593, 3.182], [3.182, 3.674, 3.818], [3.182, 3.674, 0.636], [1.591, 4.593, 6.364], [1.591, 4.593, 8.273], [3.182, 3.674, 8.909], [3.182, 3.674, 5.727]]}, "structure_after_relaxing": {"cell_A": [[6.364, 0.0, 0.0], [-3.182, 5.511, 0.0], [0.0, 0.0, 10.204]], "symbols": ["Al", "N", "Ga", "N", "Al", "N", "Ga", "N", "Al", "N", "Ga", "N", "Ga", "N", "Ga", "N", "Ga", "N", "Al", "N", "Ga", "N", "Ga", "N", "Al", "N", "Ga", "N", "Ga", "N", "Ga", "N"], "positions_A": [[-0.003, 1.836, 1.273], [-0.037, 1.817, 3.164], [1.582, 0.918, 3.806], [1.553, 0.902, 0.685], [-0.005, 1.835, 6.351], [-0.003, 1.839, 8.25], [1.581, 0.923, 8.928], [1.556, 0.937, 5.763], [-1.589, 4.593, 1.259], [-1.589, 4.595, 3.149], [-0.0, 3.672, 3.796], [0.002, 3.67, 0.707], [-1.587, 4.592, 6.366], [-1.588, 4.591, 8.317], [0.002, 3.665, 8.939], [0.001, 3.634, 5.753], [3.185, 1.833, 1.273], [3.216, 1.814, 3.225], [4.781, 0.917, 3.802], [4.812, 0.899, 0.68], [3.189, 1.832, 6.354], [3.184, 1.836, 8.313], [4.782, 0.921, 8.93], [4.812, 0.937, 5.706], [1.589, 4.596, 1.271], [1.587, 4.636, 3.169], [3.181, 3.681, 3.795], [3.179, 3.713, 0.695], [1.589, 4.599, 6.356], [1.588, 4.593, 8.307], [3.18, 3.676, 8.939], [3.183, 3.677, 5.742]]}}, "superlattice_before_relaxing": {"cell_A": [[6.364, 0.0, 0.0], [-3.182, 5.511, 0.0], [0.0, 0.0, 30.849]], "symbols": ["Ga", "N", "Ga", "N", "Ga", "N", "Ga", "N", "Ga", "N", "Ga", "N", "Ga", "N", "Ga", "N", "Ga", "N", "Ga", "N", "Ga", "N", "Ga", "N", "Ga", "N", "Ga", "N", "Ga", "N", "Ga", "N", "Ga", "N", "Ga", "N", "Ga", "N", "Ga", "N", "Ga", "N", "Ga", "N", "Ga", "N", "Ga", "N", "Al", "N", "Ga", "N", "Al", "N", "Ga", "N", "Al", "N", "Ga", "N", "Ga", "N", "Ga", "N", "Ga", "N", "Al", "N", "Ga", "N", "Ga", "N", "Al", "N", "Ga", "N", "Ga", "N", "Ga", "N", "Al", "N", "Ga", "N", "Al", "N", "Ga", "N", "Ga", "N", "Al", "N", "Al", "N", "Ga", "N"], "positions_A": [[0.0, 1.837, 1.291], [-0.0, 1.837, 3.243], [1.591, 0.919, 3.881], [1.591, 0.919, 0.652], [0.0, 1.837, 6.471], [-0.0, 1.837, 8.423], [1.591, 0.919, 9.062], [1.591, 0.919, 5.833], [0.0, 1.837, 11.652], [-0.0, 1.837, 13.604], [1.591, 0.919, 14.243], [1.591, 0.919, 11.014], [-1.591, 4.593, 1.291], [-1.591, 4.593, 3.243], [-0.0, 3.674, 3.881], [0.0, 3.674, 0.652], [-1.591, 4.593, 6.471], [-1.591, 4.593, 8.423], [-0.0, 3.674, 9.062], [0.0, 3.674, 5.833], [-1.591, 4.593, 11.652], [-1.591, 4.593, 13.604], [-0.0, 3.674, 14.243], [0.0, 3.674, 11.014], [3.182, 1.837, 1.291], [3.182, 1.837, 3.243], [4.773, 0.919, 3.881], [4.773, 0.919, 0.652], [3.182, 1.837, 6.471], [3.182, 1.837, 8.423], [4.773, 0.919, 9.062], [4.773, 0.919, 5.833], [3.182, 1.837, 11.652], [3.182, 1.837, 13.604], [4.773, 0.919, 14.243], [4.773, 0.919, 11.014], [1.591, 4.593, 1.291], [1.591, 4.593, 3.243], [3.182, 3.674, 3.881], [3.182, 3.674, 0.652], [1.591, 4.593, 6.471], [1.591, 4.593, 8.423], [3.182, 3.674, 9.062], [3.182, 3.674, 5.833], [1.591, 4.593, 11.652], [1.591, 4.593, 13.604], [3.182, 3.674, 14.243], [3.182, 3.674, 11.014], [-0.003, 1.836, 16.815], [-0.037, 1.817, 18.707], [1.582, 0.918, 19.349], [1.553, 0.902, 16.228], [-0.005, 1.835, 21.893], [-0.003, 1.839, 23.792], [1.581, 0.923, 24.471], [1.556, 0.937, 21.305], [-1.589, 4.593, 16.802], [-1.589, 4.595, 18.692], [-0.0, 3.672, 19.338], [0.002, 3.67, 16.25], [-1.587, 4.592, 21.908], [-1.588, 4.591, 23.859], [0.002, 3.665, 24.482], [0.001, 3.634, 21.296], [3.185, 1.833, 16.815], [3.216, 1.814, 18.767], [4.781, 0.917, 19.345], [4.812, 0.899, 16.223], [3.189, 1.832, 21.896], [3.184, 1.836, 23.855], [4.782, 0.921, 24.473], [4.812, 0.937, 21.249], [1.589, 4.596, 16.813], [1.587, 4.636, 18.712], [3.181, 3.681, 19.337], [3.179, 3.713, 16.238], [1.589, 4.599, 21.898], [1.588, 4.593, 23.849], [3.18, 3.676, 24.482], [3.183, 3.677, 21.284], [-0.003, 1.836, 27.019], [-0.037, 1.817, 28.911], [1.582, 0.918, 29.553], [1.553, 0.902, 26.432], [-1.589, 4.593, 27.006], [-1.589, 4.595, 28.896], [-0.0, 3.672, 29.542], [0.002, 3.67, 26.454], [3.185, 1.833, 27.019], [3.216, 1.814, 28.971], [4.781, 0.917, 29.549], [4.812, 0.899, 26.427], [1.589, 4.596, 27.018], [1.587, 4.636, 28.916], [3.181, 3.681, 29.541], [3.179, 3.713, 26.442]]}, "superlattice_after_relaxing": {"cell_A": [[6.364, 0.0, 0.0], [-3.182, 5.511, 0.0], [0.0, 0.0, 30.849]], "symbols": ["Ga", "N", "Ga", "N", "Ga", "N", "Ga", "N", "Ga", "N", "Ga", "N", "Ga", "N", "Ga", "N", "Ga", "N", "Ga", "N", "Ga", "N", "Ga", "N", "Ga", "N", "Ga", "N", "Ga", "N", "Ga", "N", "Ga", "N", "Ga", "N", "Ga", "N", "Ga", "N", "Ga", "N", "Ga", "N", "Ga", "N", "Ga", "N", "Al", "N", "Ga", "N", "Al", "N", "Ga", "N", "Al", "N", "Ga", "N", "Ga", "N", "Ga", "N", "Ga", "N", "Al", "N", "Ga", "N", "Ga", "N", "Al", "N", "Ga", "N", "Ga", "N", "Ga", "N", "Al", "N", "Ga", "N", "Al", "N", "Ga", "N", "Ga", "N", "Al", "N", "Al", "N", "Ga", "N"], "positions_A": [[-0.007, 1.834, 1.283], [-0.003, 1.836, 3.24], [1.591, 0.92, 3.875], [1.588, 0.918, 0.66], [0.0, 1.837, 6.474], [-0.0, 1.836, 8.431], [1.591, 0.918, 9.068], [1.591, 0.919, 5.834], [-0.0, 1.838, 11.661], [0.0, 1.839, 13.616], [1.588, 0.918, 14.257], [1.591, 0.918, 11.026], [-1.591, 4.593, 1.291], [-1.591, 4.592, 3.246], [0.0, 3.674, 3.878], [-0.0, 3.675, 0.654], [-1.592, 4.593, 6.471], [-1.592, 4.593, 8.429], [-0.001, 3.674, 9.065], [-0.0, 3.674, 5.836], [-1.59, 4.591, 11.663], [-1.59, 4.591, 13.621], [0.001, 3.673, 14.264], [-0.001, 3.674, 11.022], [3.189, 1.833, 1.277], [3.185, 1.836, 3.237], [4.772, 0.919, 3.883], [4.776, 0.917, 0.603], [3.181, 1.837, 6.474], [3.181, 1.837, 8.431], [4.772, 0.918, 9.068], [4.772, 0.918, 5.839], [3.181, 1.837, 11.666], [3.181, 1.837, 13.625], [4.776, 0.916, 14.253], [4.772, 0.918, 11.026], [1.59, 4.6, 1.283], [1.59, 4.596, 3.241], [3.181, 3.673, 3.875], [3.181, 3.677, 0.658], [1.591, 4.592, 6.474], [1.591, 4.592, 8.431], [3.182, 3.674, 9.068], [3.181, 3.674, 5.834], [1.589, 4.591, 11.661], [1.589, 4.59, 13.616], [3.18, 3.676, 14.259], [3.182, 3.673, 11.026], [-0.003, 1.836, 16.799], [-0.037, 1.816, 18.691], [1.581, 0.918, 19.339], [1.556, 0.9, 16.216], [-0.004, 1.836, 21.889], [-0.002, 1.839, 23.788], [1.582, 0.924, 24.472], [1.556, 0.938, 21.296], [-1.589, 4.592, 16.793], [-1.589, 4.594, 18.68], [0.0, 3.67, 19.329], [0.002, 3.673, 16.236], [-1.586, 4.593, 21.904], [-1.587, 4.592, 23.855], [0.002, 3.665, 24.481], [0.002, 3.634, 21.287], [3.185, 1.833, 16.809], [3.217, 1.814, 18.758], [4.782, 0.917, 19.337], [4.809, 0.897, 16.207], [3.19, 1.832, 21.893], [3.185, 1.836, 23.851], [4.783, 0.921, 24.474], [4.813, 0.938, 21.24], [1.589, 4.596, 16.803], [1.588, 4.636, 18.7], [3.181, 3.681, 19.331], [3.18, 3.714, 16.22], [1.589, 4.6, 21.894], [1.588, 4.594, 23.846], [3.181, 3.677, 24.48], [3.184, 3.677, 21.278], [-0.002, 1.837, 27.026], [-0.037, 1.818, 28.92], [1.584, 0.916, 29.557], [1.553, 0.903, 26.434], [-1.59, 4.593, 27.009], [-1.59, 4.594, 28.896], [0.0, 3.675, 29.548], [0.003, 3.67, 26.453], [3.185, 1.835, 27.025], [3.217, 1.817, 28.975], [4.779, 0.915, 29.553], [4.812, 0.9, 26.429], [1.59, 4.596, 27.02], [1.59, 4.636, 28.916], [3.181, 3.682, 29.555], [3.18, 3.714, 26.439]]}, "run_times": ["r²SCAN+rVV10 relaxation of a strained layer in VASP, 2 runs (4 to 32 atoms): 84 to 610 s each on 16 vCPUs (AMD EPYC, Intel Xeon).", "r²SCAN and HSE06 levels of a strained layer in VASP, 2 runs (4 to 32 atoms): 319 to 1,461 s each on 16 vCPUs (AMD EPYC).", "r²SCAN levels of a strained layer, without and with spin–orbit coupling, in VASP, 2 runs (4 to 32 atoms): 88 to 455 s each on 16 vCPUs (AMD EPYC).", "r²SCAN relaxation of the superlattice in VASP, 2 runs (96 atoms): 1,373 to 2,740 s each on 60 vCPUs (AMD EPYC, Intel Xeon)."]}